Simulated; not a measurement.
{"formula": "LaNb3O9", "space_group": "C2/m", "property": "band gap under pressure", "method": {"name": "r²SCAN, from cells of slightly less and more volume with the shape and atoms relaxed, at 0 K", "program": "dft", "known_error": "In our tests of r²SCAN on nine mostly stiff crystals without moments, the gap's dE/d ln V was on average 1.0 eV from the measured one and its dE/dP 7 meV per GPa, though a soft crystal's error per GPa can be many times that."}, "notes": ["The remaining notes are on the crystal's structure and ground state.", "The gap in r²SCAN is typically 20 to 30% too narrow, by our tests."], "caution": "Some of these results are doubtful; see the notes after them.", "values": {"gap_slope_with_pressure_meV_per_GPa": null, "gap_slope_with_log_volume_eV": null, "least_direct_gap_slope_with_log_volume_eV": null, "hydrostatic_bulk_modulus_GPa": 181}, "structure": {"cell": {"a": 16.696, "b": 5.537, "c": 9.747, "beta": 125.32}, "sites": [["La", "4i", 0.1695, 0, 0.0001], ["Nb", "4i", 0.0885, 0, 0.2489], ["Nb", "4i", 0.2412, 0, 0.7294], ["Nb", "4i", 0.4287, 0, 0.2601], ["O", "2a", 0, 0, 0], ["O", "2d", 0, 0.5, 0.5], ["O", "4i", 0.166, 0, 0.4947], ["O", "4i", 0.324, 0, 0.0041], ["O", "8j", 0.0093, 0.2386, 0.7679], ["O", "8j", 0.1641, 0.2432, 0.2298], ["O", "8j", 0.1734, 0.2488, 0.768]], "relaxed_in": "r²SCAN", "starting_structure": "a calculated one from the Materials Project"}, "ground_state": {"method": "r²SCAN", "program": "dft", "energy_above_hull_meV_per_atom": 26, "band_gap_eV": 2.32, "magnetic_order": "none"}, "notes_on_the_results": {"notes": ["With 2% less and more volume (steps of 0.02 in ln V), and the shape and atoms relaxed, the pressure changes by +3.95 and −3.29 GPa, which is a bulk modulus of 181 GPa. Each 1% of volume changes a by 0.39%, b by 0.35% and c by 0.31%, and the angles too.", "The r²SCAN gap changes by −32 meV when squeezed and by +67 meV when stretched. Those make no single slope. The squeezed side alone gives a dE/d ln V of 1.62 eV and the stretched side 3.37, and neither counts as a result.", "The least direct gap is given no slope, since the cell folds the bands of a smaller one.", "Its elastic constants didn't settle whether the structure is mechanically stable, and these results are for it with its symmetry kept.", "The remaining notes are on the crystal's structure and ground state.", "The crystal lies 26 meV per atom above another structure of this formula, one from Alexandria in space group P2_1/m."]}, "run_times": {"this_property": ["r²SCAN relaxation in a fixed cell, 9 runs (26 atoms, 120 k-points): from 23 s (4 steps) to 59 s (8 steps) on 16 vCPUs (AMD EPYC), summing to 5.5 min.", "r²SCAN single point with band energies, 3 runs (26 atoms, 36 k-points, bands at 41 k-points): 10 to 14 s each on 16 vCPUs (AMD EPYC), summing to 36 s.", "Together these used 98 vCPU-minutes."]}}